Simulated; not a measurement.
{"formula": "TlHgAsS3", "space_group": "Cmce", "property": "band gap under pressure", "method": {"name": "r²SCAN+rVV10, from cells of slightly less and more volume with the shape and atoms relaxed, at 0 K", "program": "dft", "known_error": "In our tests of r²SCAN on nine mostly stiff crystals without moments, the gap's dE/d ln V was on average 1.0 eV from the measured one and its dE/dP 7 meV per GPa, though a soft crystal's error per GPa can be many times that."}, "notes": ["The slopes leave out spin–orbit coupling, which can change them.", "The remaining notes are on the crystal's structure and ground state.", "The gap in r²SCAN+rVV10 is typically 20 to 30% too narrow, by our tests."], "caution": "Some of these results are doubtful; see the notes after them.", "values": {"gap_slope_with_pressure_meV_per_GPa": -133, "gap_slope_with_log_volume_eV": 3.78, "least_direct_gap_slope_with_log_volume_eV": 0.94, "hydrostatic_bulk_modulus_GPa": 28.3}, "structure": {"cell": {"a": 8.156, "b": 9.096, "c": 16.223}, "sites": [["Tl", "8f", 0, 0.1627, 0.0498], ["Hg", "8e", 0.25, 0.3313, 0.25], ["As", "8f", 0, 0.0768, 0.3917], ["S", "8f", 0, 0.1403, 0.2591], ["S", "16g", 0.2191, 0.0774, 0.606]], "relaxed_in": "r²SCAN+rVV10", "starting_structure": "a measured one from the Crystallography Open Database"}, "ground_state": {"method": "r²SCAN+rVV10", "program": "dft", "energy_above_hull_meV_per_atom": 1, "band_gap_eV": 1.52, "band_gap_with_spin_orbit_eV": 1.49, "magnetic_order": "none"}, "notes_on_the_results": {"notes": ["With 2% less and more volume (steps of 0.02 in ln V), and the shape and atoms relaxed, the pressure changes by +0.60 and −0.53 GPa, which is a bulk modulus of 28.3 GPa. Each 1% of volume changes a by 0.39%, b by 0.20% and c by 0.41%.", "The r²SCAN+rVV10 gap changes by −79 meV when squeezed and by +72 meV when stretched, so dE/d ln V is 3.78 eV and dE/dP is −133.4 meV per GPa.", "The least direct gap changes by −19 meV when squeezed and by +19 meV when stretched, so its dE/d ln V is 0.94 eV and its dE/dP is −33.3 meV per GPa.", "A slope of under 1 eV in the volume is within the method's error, so even its sign is unsure.", "The remaining notes are on the crystal's structure and ground state.", "Learned potentials relaxed some other structures of this formula and put them higher, and DFT didn't calculate them, so one may still be lower."]}, "run_times": {"this_property": ["r²SCAN+rVV10 relaxation in a fixed cell, 6 runs (24 atoms, 64 k-points): from 25 s (2 steps) to 43 s (5 steps) on 16 vCPUs (AMD EPYC), summing to 3.3 min.", "r²SCAN+rVV10 single point with band energies, 3 runs (24 atoms, 16 k-points, bands at 28 k-points): 9 to 15 s each on 16 vCPUs (AMD EPYC), summing to 37 s.", "Together these used 63 vCPU-minutes."]}}